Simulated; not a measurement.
{"formula": "Gd4Hf3O12", "space_group": "P-1", "property": "infrared spectrum", "method": {"name": "r²SCAN, from the harmonic vibrations at Γ and the Born charges, with those charges from Berry phases, and with the electronic permittivity in HSE06", "program": "dft", "known_error": "In our tests of r²SCAN on 200 measured infrared and Raman lines of 41 crystals, half of the frequencies were within 1.6% and nine in ten within 7%, soft ones worst, but no intensity was compared with a measurement; none of those tests was on a magnet."}, "notes": ["By symmetry, the optical modes are 27Ag, seen in Raman spectra alone; and 27Au, seen in infrared spectra alone.", "The lines are at their harmonic, transverse frequencies. Stability away from Γ wasn't calculated. Intensities are areas, averaged over directions and for a mole of the formula as it's written. A relative one has the largest as 100, and is null where symmetry forbids the line. Only the main shares of the kinetic energy are given. A line with no motion named may still stretch bonds.", "The values leave out spin–orbit coupling.", "The remaining notes are on the crystal's structure and ground state.", "The gap in r²SCAN is typically 20 to 30% too narrow, by our tests.", "r²SCAN can choose the wrong magnetic order, or give one to a crystal that really has none."], "caution": "Some of these results are doubtful; see the notes after them.", "structure": {"cell": {"a": 6.347, "b": 6.406, "c": 6.63, "alpha": 99.9, "beta": 97.92, "gamma": 99.96}, "sites": [["Gd", "2i", 0.3004, 0.1344, 0.6094], ["Gd", "2i", 0.3839, 0.6995, 0.8676], ["Hf", "1a", 0, 0, 0], ["Hf", "2i", 0.1527, 0.6004, 0.3341], ["O", "2i", 0.0113, 0.6812, 0.8725], ["O", "2i", 0.0797, 0.9045, 0.2949], ["O", "2i", 0.1668, 0.4303, 0.5739], ["O", "2i", 0.3116, 0.0638, 0.9412], ["O", "2i", 0.4056, 0.8079, 0.5623], ["O", "2i", 0.4117, 0.584, 0.1824]], "relaxed_in": "r²SCAN", "starting_structure": "a guess, made by putting other elements into another crystal's structure, and relaxing or resizing it with learned potentials"}, "values": {"infrared_active_lines": 27, "strongest_line_cm-1": 274, "its_intensity_km_per_mol": 3382, "total_intensity_km_per_mol": 18015, "highest_polar_longitudinal_frequency_cm-1": 710, "lines": [{"frequency_cm-1": 93, "symmetry": "Ag", "relative_intensity": null, "raman_active": true, "kinetic_energy": "Hf 48%, Gd 43%"}, {"frequency_cm-1": 94, "symmetry": "Au", "relative_intensity": 1, "raman_active": false, "kinetic_energy": "Hf 47%, Gd 47%"}, {"frequency_cm-1": 109, "symmetry": "Ag", "relative_intensity": null, "raman_active": true, "kinetic_energy": "Gd 85%"}, {"frequency_cm-1": 114, "symmetry": "Au", "relative_intensity": 0, "raman_active": false, "kinetic_energy": "Gd 58%, Hf 40%"}, {"frequency_cm-1": 115, "symmetry": "Ag", "relative_intensity": null, "raman_active": true, "kinetic_energy": "Gd 82%, Hf 15%"}, {"frequency_cm-1": 118, "symmetry": "Au", "relative_intensity": 0, "raman_active": false, "kinetic_energy": "Gd 59%, Hf 36%"}, {"frequency_cm-1": 126, "symmetry": "Ag", "relative_intensity": null, "raman_active": true, "kinetic_energy": "Gd 68%, Hf 30%"}, {"frequency_cm-1": 128, "symmetry": "Au", "relative_intensity": 2, "raman_active": false, "kinetic_energy": "Gd 46%, O 28%, Hf 26%"}, {"frequency_cm-1": 141, "symmetry": "Au", "relative_intensity": 3, "raman_active": false, "kinetic_energy": "Hf 65%, Gd 21%"}, {"frequency_cm-1": 147, "symmetry": "Ag", "relative_intensity": null, "raman_active": true, "kinetic_energy": "Gd 67%, Hf 26%"}, {"frequency_cm-1": 153, "symmetry": "Ag", "relative_intensity": null, "raman_active": true, "kinetic_energy": "Hf 50%, Gd 46%"}, {"frequency_cm-1": 160, "symmetry": "Au", "relative_intensity": 6, "raman_active": false, "kinetic_energy": "Hf 56%, Gd 34%"}, {"frequency_cm-1": 168, "symmetry": "Ag", "relative_intensity": null, "raman_active": true, "kinetic_energy": "Gd 73%, Hf 21%"}, {"frequency_cm-1": 177, "symmetry": "Au", "relative_intensity": 1, "raman_active": false, "kinetic_energy": "Gd 59%, Hf 34%"}, {"frequency_cm-1": 185, "symmetry": "Au", "relative_intensity": 10, "raman_active": false, "kinetic_energy": "Gd 47%, Hf 27%, O 26%"}, {"frequency_cm-1": 195, "symmetry": "Ag", "relative_intensity": null, "raman_active": true, "kinetic_energy": "Gd 66%, Hf 22%"}, {"frequency_cm-1": 207, "symmetry": "Ag", "relative_intensity": null, "raman_active": true, "kinetic_energy": "Gd 47%, Hf 41%"}, {"frequency_cm-1": 207, "symmetry": "Au", "relative_intensity": 13, "raman_active": false, "kinetic_energy": "Gd 44%, Hf 34%, O 22%"}, {"frequency_cm-1": 219, "symmetry": "Au", "relative_intensity": 12, "raman_active": false, "kinetic_energy": "Hf 56%, O 28%, Gd 16%"}, {"frequency_cm-1": 259, "symmetry": "Au", "relative_intensity": 23, "raman_active": false, "kinetic_energy": "O 85%"}, {"frequency_cm-1": 274, "symmetry": "Au", "relative_intensity": 100, "raman_active": false, "kinetic_energy": "O 81%"}, {"frequency_cm-1": 274, "symmetry": "Ag", "relative_intensity": null, "raman_active": true, "kinetic_energy": "O 87%"}, {"frequency_cm-1": 279, "symmetry": "Ag", "relative_intensity": null, "raman_active": true, "kinetic_energy": "O 90%"}, {"frequency_cm-1": 290, "symmetry": "Ag", "relative_intensity": null, "raman_active": true, "kinetic_energy": "O 91%"}, {"frequency_cm-1": 311, "symmetry": "Au", "relative_intensity": 69, "raman_active": false, "kinetic_energy": "O 91%"}, {"frequency_cm-1": 319, "symmetry": "Ag", "relative_intensity": null, "raman_active": true, "kinetic_energy": "O 98%"}, {"frequency_cm-1": 327, "symmetry": "Au", "relative_intensity": 86, "raman_active": false, "kinetic_energy": "O 90%"}, {"frequency_cm-1": 332, "symmetry": "Au", "relative_intensity": 42, "raman_active": false, "kinetic_energy": "O 92%"}, {"frequency_cm-1": 340, "symmetry": "Ag", "relative_intensity": null, "raman_active": true, "kinetic_energy": "O 94%"}, {"frequency_cm-1": 341, "symmetry": "Au", "relative_intensity": 7, "raman_active": false, "kinetic_energy": "O 97%"}, {"frequency_cm-1": 355, "symmetry": "Ag", "relative_intensity": null, "raman_active": true, "kinetic_energy": "O 99%"}, {"frequency_cm-1": 363, "symmetry": "Au", "relative_intensity": 53, "raman_active": false, "kinetic_energy": "O 92%"}, {"frequency_cm-1": 379, "symmetry": "Au", "relative_intensity": 12, "raman_active": false, "kinetic_energy": "O 98%"}, {"frequency_cm-1": 384, "symmetry": "Ag", "relative_intensity": null, "raman_active": true, "kinetic_energy": "O 96%"}, {"frequency_cm-1": 390, "symmetry": "Au", "relative_intensity": 10, "raman_active": false, "kinetic_energy": "O 94%", "motion": "stretches Hf–O"}, {"frequency_cm-1": 392, "symmetry": "Ag", "relative_intensity": null, "raman_active": true, "kinetic_energy": "O 99%"}, {"frequency_cm-1": 417, "symmetry": "Au", "relative_intensity": 14, "raman_active": false, "kinetic_energy": "O 98%", "motion": "stretches Hf–O"}, {"frequency_cm-1": 418, "symmetry": "Ag", "relative_intensity": null, "raman_active": true, "kinetic_energy": "O 98%"}, {"frequency_cm-1": 421, "symmetry": "Au", "relative_intensity": 12, "raman_active": false, "kinetic_energy": "O 98%", "motion": "stretches Hf–O"}, {"frequency_cm-1": 436, "symmetry": "Ag", "relative_intensity": null, "raman_active": true, "kinetic_energy": "O 99%"}, {"frequency_cm-1": 446, "symmetry": "Ag", "relative_intensity": null, "raman_active": true, "kinetic_energy": "O 97%"}, {"frequency_cm-1": 478, "symmetry": "Ag", "relative_intensity": null, "raman_active": true, "kinetic_energy": "O 98%", "motion": "stretches Hf–O"}, {"frequency_cm-1": 487, "symmetry": "Au", "relative_intensity": 5, "raman_active": false, "kinetic_energy": "O 99%", "motion": "stretches Hf–O"}, {"frequency_cm-1": 501, "symmetry": "Ag", "relative_intensity": null, "raman_active": true, "kinetic_energy": "O 99%", "motion": "stretches Hf–O"}, {"frequency_cm-1": 509, "symmetry": "Au", "relative_intensity": 22, "raman_active": false, "kinetic_energy": "O 99%", "motion": "stretches Hf–O"}, {"frequency_cm-1": 523, "symmetry": "Ag", "relative_intensity": null, "raman_active": true, "kinetic_energy": "O 99%", "motion": "stretches Hf–O"}, {"frequency_cm-1": 526, "symmetry": "Au", "relative_intensity": 6, "raman_active": false, "kinetic_energy": "O 99%", "motion": "stretches Hf–O"}, {"frequency_cm-1": 563, "symmetry": "Ag", "relative_intensity": null, "raman_active": true, "kinetic_energy": "O 100%", "motion": "stretches Hf–O"}, {"frequency_cm-1": 564, "symmetry": "Au", "relative_intensity": 3, "raman_active": false, "kinetic_energy": "O 99%"}, {"frequency_cm-1": 571, "symmetry": "Au", "relative_intensity": 10, "raman_active": false, "kinetic_energy": "O 98%", "motion": "stretches Hf–O"}, {"frequency_cm-1": 619, "symmetry": "Ag", "relative_intensity": null, "raman_active": true, "kinetic_energy": "O 99%", "motion": "stretches Hf–O"}, {"frequency_cm-1": 668, "symmetry": "Au", "relative_intensity": 8, "raman_active": false, "kinetic_energy": "O 99%", "motion": "stretches Hf–O"}, {"frequency_cm-1": 674, "symmetry": "Ag", "relative_intensity": null, "raman_active": true, "kinetic_energy": "O 99%", "motion": "stretches Hf–O"}, {"frequency_cm-1": 725, "symmetry": "Ag", "relative_intensity": null, "raman_active": true, "kinetic_energy": "O 99%", "motion": "stretches Hf–O"}]}, "ground_state": {"method": "r²SCAN", "program": "dft", "energy_above_hull_meV_per_atom": 0, "magnetic_order": "antiferromagnetic", "kind_of_order_is_decided_in_this_method": false}, "notes_on_the_results": {"notes": ["The field's k-mesh was a little too coarse. So HSE06's response is corrected by half of the change that PBEsol shows from that mesh to a converged one, since HSE06's electronic permittivity changed by about that share in our tests. Uncorrected, the mean electronic permittivity is 3.95. In our tests HSE06's electronic permittivity was 5% below the measured one in MnO, and 7 to 25% below PBEsol+U's in four oxides.", "The second strongest line, at 327 cm⁻¹, is 86% as strong as the strongest, so a small error could make them change places.", "The Born charges, as means over directions and each element's atoms, are 3.92 for Gd, 5.10 for Hf and −2.58 for O.", "The remaining notes are on the crystal's structure and ground state.", "Learned potentials relaxed some other structures of this formula and put them higher, and DFT didn't calculate them, so one may still be lower.", "The magnetic order is undecided, since the lowest states are too close to rank with confidence."]}, "run_times": {"this_property": ["r²SCAN finite-difference Γ-point phonons with their ground state (38 atoms, 24 k-points, spin-polarised): 94 min on 16 vCPUs (AMD EPYC).", "r²SCAN single point with Berry-phase polarisation, 58 runs (38 atoms, 32 k-points, spin-polarised): 3.6 to 6.0 min each on 16 vCPUs (AMD EPYC), summing to 5.2 h.", "HSE06 single point (38 atoms, 9 k-points, spin-polarised): 8.0 min on 16 vCPUs (AMD EPYC).", "HSE06 DFPT permittivity and Born charges with their ground state (38 atoms, 9 k-points, spin-polarised): 39 min on 32 vCPUs (AMD EPYC).", "PBEsol single point, 2 runs (38 atoms, spin-polarised): 14 s (24 k-points) and 99 s (96 k-points) on 16 vCPUs (AMD EPYC).", "PBEsol single point with band energies, 2 runs (38 atoms, 96 k-points, spin-polarised): 3.1 min (bands at 45 k-points) and 3.7 min (bands at 107 k-points) on 16 vCPUs (AMD EPYC).", "PBEsol DFPT permittivity and Born charges with their ground state, 2 runs (38 atoms, spin-polarised): 4.8 min (9 k-points) and 12 min (24 k-points, 32-point k-mesh for the field's response in a reduced basis) on 16 vCPUs (AMD EPYC).", "Together these used 139 vCPU-hours."]}}